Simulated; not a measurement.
{"material": "amorphous In₆₈Sn₁₄Ga₁₂Zn₆ oxide", "family": "amorphous oxide semiconductors", "design": {"base": "In", "second": "Ga", "second_percent": 12, "third": "Sn", "third_percent": 14, "fourth": "Zn", "fourth_percent": 6}, "nominal_atomic_percent": {"Ga": 4.72, "In": 26.77, "O": 60.63, "Sn": 5.51, "Zn": 2.36}, "method": "One cell of this glass, which learned potentials quenched from the melt and DFT then relaxed. One cell's values scatter about the glass's. Springs kept the hot anions from pairing. So fast a quench leaves more disorder than a real glass has, and the composition may really crystallise or unmix. VASP then calculated the cells in r²SCAN+rVV10 at one k-point, without spin. A cell counts as relaxed if no force is over 0.15 eV/Å. A learned potential proposes how the ions follow a strain or a field, and directions in which it slides are pinned. That can leave one cell's modulus a fifth too high. The moduli are Voigt's averages, an upper bound. Neighbours are counted within 1.32 times the cation's usual distance to its three nearest anions, and their means are over the cations. The mean bond length averages each kind of bond's median. The formation energy is from the elements' crystals and molecules, whose runs had their own cutoff and k-meshes, with no correction. The electrons' responses are plain r²SCAN's. The spectrum is of independent electrons on a finer mesh, with the empty bands raised by HSE06's shift. Tauc's line is fitted where α is 30,000 to 200,000 per cm, and no gap is given where it ends well below the cells' lowest transitions. The index is at 633 nm, from ε∞ in a finite field, with that spectrum's dispersion.", "check_against_measurements": {"summary": "Against measurements on dense films and bulk glasses of oxides and oxynitrides, this method's mean error, and its root-mean-square error in a change, were: density 1% low and 5% (45 cases); Young's modulus 18% low and 21% (29 cases); index 1% high and 3% (34 cases); dielectric constant κ 3% low and 37% (76 cases); Tauc gap 13% low and 23% (31 cases, and 1 with no value). Over amorphous materials of all sorts, they were 1% high and 2% for 50 bond lengths, and 1% high and 13% for 53 coordination numbers. No formation energy or thermal conductivity was compared.", "properties": {"density": {"bar": "met", "least_change_taken_as_resolved": "12%"}, "Young's modulus": {"bar": "missed, with an error in a change of 21% (23% among films), against a bar of 11% and 64% for predicting no change", "least_change_taken_as_resolved": "26%"}, "refractive index": {"bar": "missed, with an error in a change of 4.1% among films, against a bar of 3.5% and 19% for predicting no change", "least_change_taken_as_resolved": "7%"}, "dielectric constant κ": {"bar": "missed, with an error in a change of 37% (45% among films), against a bar of 15% and 90% for predicting no change", "least_change_taken_as_resolved": "57%"}, "mean bond length": {"bar": "missed, with an error in a change of 2.7% among films, against a bar of 2% and 22% for predicting no change", "least_change_taken_as_resolved": "4%"}, "mean coordination number": {"bar": "missed, with an error in a change of 13% (15% among films), against a bar of 10% and 69% for predicting no change", "least_change_taken_as_resolved": "17%"}}}, "atoms_in_the_cell": {"Ga": 5, "In": 27, "O": 61, "Sn": 5, "Zn": 3}, "density_g_per_cm3": 6.601, "youngs_modulus_gpa": 107.607, "mean_coordination": 5.425, "mean_bond_length_angstrom": 2.107, "formation_energy_ev_per_atom": -1.803, "bulk_modulus_gpa": 110.544, "shear_modulus_gpa": 40.219, "failures": [], "structure_from_the_learned_potential": {"cubic_cell_side_angstrom": 10.973, "positions_angstrom": {"Ga": [[10.724, 0.195, 0.06], [10.268, 5.186, 2.8], [0.227, 5.343, 7.268], [5.728, 0.856, 5.763], [0.737, 3.078, 0.859]], "In": [[2.167, 6.63, 1.523], [3.325, 9.831, 4.892], [8.921, 6.987, 7.386], [3.618, 5.216, 6.576], [8.407, 1.99, 10.697], [4.424, 6.805, 4.023], [9.398, 5.232, 10.603], [3.396, 7.538, 9.285], [10.237, 8.227, 2.022], [7.987, 10.286, 1.78], [4.979, 0.599, 2.295], [0.418, 9.104, 7.144], [2.633, 10.774, 9.182], [8.493, 0.025, 7.549], [5.471, 3.584, 4.711], [5.765, 10.579, 9.818], [7.862, 2.355, 3.249], [5.947, 8.238, 7.443], [10.849, 2.264, 8.562], [7.136, 8.987, 4.546], [6.001, 5.802, 9.731], [5.287, 8.416, 1.367], [0.3, 7.633, 9.913], [2.476, 1.971, 6.424], [10.437, 2.755, 5.282], [5.265, 2.67, 8.833], [2.48, 4.447, 9.374]], "O": [[4.905, 8.537, 5.297], [0.566, 6.776, 2.936], [0.637, 3.496, 6.956], [3.357, 3.383, 5.051], [2.01, 5.784, 7.799], [7.061, 10.646, 5.906], [5.871, 1.586, 3.995], [4.705, 6.499, 8.033], [3.364, 8.191, 2.561], [1.235, 8.383, 0.754], [9.582, 7.285, 0.163], [4.856, 2.011, 0.898], [9.146, 2.039, 7.025], [0.522, 9.997, 2.695], [9.868, 8.637, 8.556], [9.467, 1.33, 4.042], [7.407, 7.095, 8.868], [8.964, 6.558, 2.855], [9.0, 9.452, 3.468], [7.227, 9.71, 8.515], [5.899, 4.08, 2.617], [7.363, 5.319, 0.306], [3.964, 0.442, 6.074], [9.786, 0.641, 9.44], [4.271, 0.943, 9.249], [0.235, 4.255, 4.076], [1.237, 2.996, 10.04], [4.443, 9.265, 8.669], [3.172, 10.958, 3.153], [0.004, 4.802, 1.067], [1.572, 0.029, 0.058], [1.374, 9.207, 5.244], [3.509, 3.407, 7.805], [8.72, 4.031, 2.37], [10.477, 5.941, 8.909], [5.332, 5.497, 5.403], [4.408, 4.264, 10.36], [6.934, 1.38, 9.387], [3.551, 5.375, 2.429], [1.374, 0.788, 7.858], [10.905, 7.043, 6.379], [7.512, 1.281, 1.486], [9.945, 10.228, 6.183], [6.014, 2.424, 6.703], [4.731, 7.072, 10.883], [10.368, 1.8, 0.921], [2.621, 6.14, 4.902], [7.659, 3.619, 4.958], [2.055, 6.264, 10.423], [2.27, 3.198, 1.891], [1.728, 8.827, 8.786], [9.618, 9.824, 0.591], [6.667, 4.217, 8.484], [6.187, 7.112, 2.839], [6.877, 9.334, 0.23], [7.479, 7.732, 6.101], [0.961, 1.257, 5.056], [9.286, 3.447, 9.579], [9.253, 4.958, 6.778], [4.157, 10.113, 0.682], [6.174, 9.889, 2.858]], "Sn": [[10.713, 10.73, 4.383], [2.309, 9.897, 1.653], [7.808, 3.58, 6.988], [4.201, 3.765, 1.362], [7.33, 5.524, 2.289]], "Zn": [[1.032, 7.2, 4.778], [2.176, 4.235, 3.746], [8.301, 8.562, 9.964]]}}, "structure_relaxed_by_dft": {"cubic_cell_side_angstrom": 10.947, "positions_angstrom": {"Ga": [[10.695, 0.191, 0.057], [10.255, 5.18, 2.788], [0.241, 5.335, 7.247], [5.716, 0.822, 5.745], [0.719, 3.065, 0.861]], "In": [[2.183, 6.628, 1.517], [3.323, 9.804, 4.828], [8.915, 6.972, 7.374], [3.613, 5.191, 6.572], [8.378, 1.994, 10.68], [4.417, 6.782, 4.025], [9.352, 5.224, 10.568], [3.372, 7.505, 9.254], [10.22, 8.209, 2.027], [7.973, 10.269, 1.786], [5.006, 0.614, 2.257], [0.428, 9.13, 7.135], [2.625, 10.739, 9.155], [8.47, 0.004, 7.525], [5.456, 3.556, 4.715], [5.738, 10.547, 9.796], [7.838, 2.351, 3.238], [5.925, 8.217, 7.411], [10.812, 2.242, 8.526], [7.131, 8.915, 4.518], [5.984, 5.797, 9.711], [5.284, 8.397, 1.372], [0.292, 7.621, 9.893], [2.466, 1.954, 6.405], [10.394, 2.759, 5.267], [5.247, 2.663, 8.83], [2.457, 4.423, 9.36]], "O": [[4.897, 8.508, 5.287], [0.584, 6.764, 2.927], [0.656, 3.479, 6.942], [3.347, 3.367, 5.041], [2.018, 5.789, 7.794], [7.051, 10.577, 5.878], [5.864, 1.572, 3.983], [4.704, 6.476, 8.014], [3.36, 8.204, 2.585], [1.255, 8.382, 0.742], [9.559, 7.26, 0.185], [4.797, 2.015, 0.856], [9.119, 2.024, 7.002], [0.533, 9.994, 2.677], [9.842, 8.642, 8.543], [9.436, 1.322, 4.022], [7.411, 7.064, 8.86], [8.942, 6.548, 2.876], [8.992, 9.419, 3.464], [7.186, 9.682, 8.488], [5.887, 4.053, 2.616], [7.325, 5.307, 0.323], [3.941, 0.422, 6.049], [9.744, 0.63, 9.415], [4.252, 0.934, 9.19], [0.233, 4.254, 4.082], [1.222, 2.956, 10.013], [4.42, 9.228, 8.642], [3.179, 0.033, 3.118], [0.003, 4.797, 1.048], [1.578, 0.063, 0.056], [1.373, 9.201, 5.224], [3.491, 3.386, 7.793], [8.709, 4.009, 2.342], [10.451, 5.928, 8.89], [5.33, 5.473, 5.4], [4.397, 4.269, 10.331], [6.901, 1.381, 9.389], [3.577, 5.39, 2.427], [1.342, 0.736, 7.815], [10.89, 7.051, 6.374], [7.444, 1.276, 1.482], [9.917, 10.211, 6.158], [6.009, 2.396, 6.693], [4.703, 7.061, 10.869], [10.313, 1.789, 0.942], [2.614, 6.115, 4.903], [7.653, 3.621, 4.945], [2.041, 6.236, 10.407], [2.258, 3.229, 1.89], [1.719, 8.806, 8.771], [9.595, 9.791, 0.597], [6.642, 4.215, 8.462], [6.19, 7.101, 2.856], [6.867, 9.314, 0.238], [7.467, 7.679, 6.086], [0.959, 1.272, 5.022], [9.256, 3.438, 9.541], [9.247, 4.938, 6.756], [4.159, 10.09, 0.654], [6.158, 9.86, 2.858]], "Sn": [[10.695, 10.71, 4.366], [2.314, 9.901, 1.636], [7.79, 3.575, 6.977], [4.191, 3.773, 1.357], [7.316, 5.503, 2.307]], "Zn": [[1.04, 7.2, 4.773], [2.172, 4.243, 3.75], [8.279, 8.549, 9.948]]}}, "run_times": ["melt and quench on the learned potential PET-MAD-S 1.6 (with VASP's single points, to correct its pressure), 6 runs (97 to 102 atoms): 3,633 to 6,365 s each on 16 vCPUs (AMD EPYC, Intel Xeon).", "r²SCAN+rVV10 relaxation in VASP, 6 runs (97 to 102 atoms): 1,039 to 7,721 s each on 16 vCPUs (AMD EPYC).", "r²SCAN response to a field in VASP, 4 runs (97 to 102 atoms): 2,381 to 5,478 s each on 16 vCPUs (AMD EPYC).", "r²SCAN+rVV10 force constants in VASP, 4 runs (97 to 102 atoms): 1,469 to 5,171 s each on 16 vCPUs (AMD EPYC, Intel Xeon).", "r²SCAN+rVV10 elastic constants in VASP, 6 runs (97 to 102 atoms): 2,401 to 4,380 s each on 16 vCPUs (AMD EPYC, Intel Xeon).", "HSE06 levels in VASP, 4 runs (97 to 102 atoms): 263 to 318 s each on 16 vCPUs (AMD EPYC).", "r²SCAN optical spectrum in VASP, 4 runs (97 to 102 atoms): 1,893 to 3,217 s each on 16 vCPUs (AMD EPYC, Intel Xeon)."]}